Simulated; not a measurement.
{"formula": "ZrGa2", "space_group": "I4_1/amd", "property": "relaxed structure and formation energy", "method": {"name": "r²SCAN", "program": "dft", "known_error": "On alloys and other crystals with few anions or none in our tests, it missed measured formation enthalpies by 0.05 eV per atom and volumes by 1.5% on average. Its competing phases and elements may have used any of our builds. Put on one zero, their energies agreed within 0.13 meV per atom in nine of ten, but about one magnetic run in fifty ended in another state."}, "notes": ["A learned potential took the relaxation's first steps, and DFT finished it. No distortion of lower symmetry was looked for, except any that an order of spins or orbitals brings, so the crystal may be unstable against one.", "The hull is built from a list of measured and predicted phases of these elements, in the same method. Most of those were relaxed by a learned potential and then loosely by DFT, which in a few left the potential's cell as it was.", "In our tests the cohesive energies of 22 transition metals missed by 0.4 eV per atom on average, and a compound carries its elements' errors in proportion.", "The states at the Fermi level are averaged over about 0.1 eV.", "A label such as Ga1 counts that element's sites, in the structure's order.", "The formation energy is relative to ω-Zr (lower in r²SCAN than its usual form) and α-Ga."], "values": {"formation_energy_eV_per_atom": -0.612, "energy_above_hull_meV_per_atom": 30, "cohesive_energy_eV_per_atom": 4.4, "band_gap_eV": 0.0, "states_at_fermi_level_per_eV_per_atom": 0.33, "unenhanced_sommerfeld_coefficient_mJ_per_K2_per_mol_of_atoms": 0.79, "density_g_per_cm3": 7.22, "volume_Å3_per_atom": 17.68, "magnetic_order": "none", "dimensions_of_bonding": 3, "is_polar": false, "nearest_neighbours_Å": {"Ga–Ga": 2.76, "Zr–Ga": 2.79}, "neighbours": {"Zr": "10 Ga at 2.79 to 3.01 Å and 2 Zr at 3.29 Å [cuboctahedron]", "Ga1": "4 Zr (2 at 2.79 and 2 at 2.81 Å) and 8 Ga (4 at 2.87, 2 at 3.04 and 2 at 3.06 Å) [cuboctahedron]", "Ga2": "6 Ga (2 at 2.76, 2 at 3.04 and 2 at 3.06 Å) and 6 Zr (4 at 2.89 and 2 at 3.01 Å) [cuboctahedron]"}, "lowest_mixture_of_other_formulas": [{"formula": "Zr3Ga5", "space_group": "Cmcm", "share_of_atoms": 0.667, "formation_energy_eV_per_atom": -0.673, "structure_is_from": "the Materials Project"}, {"formula": "ZrGa3", "space_group": "I4/mmm", "share_of_atoms": 0.333, "formation_energy_eV_per_atom": -0.521, "structure_is_from": "the Materials Project"}], "energy_above_that_mixture_meV_per_atom": 10}, "measured": ["Measured on ZrGa2 (Cmmm): volume 17.69 Å³/atom (diffraction)."], "structure": {"origin_choice": 2, "cell": {"a": 4.061, "c": 25.722}, "sites": [["Zr", "8e", 0, 0.25, 0.3003], ["Ga", "8e", 0, 0.25, 0.1245], ["Ga", "8e", 0, 0.25, 0.7863]], "relaxed_in": "r²SCAN", "before_relaxation": {"source": "a calculated one from the Alexandria database", "space_group": "I4_1/amd", "origin_choice": 2, "cell": {"a": 4.089, "c": 25.942}, "sites": [["Zr", "8e", 0, 0.25, 0.3003], ["Ga", "8e", 0, 0.25, 0.1245], ["Ga", "8e", 0, 0.25, 0.7862]]}}, "notes_on_the_results": {"notes": ["The crystal lies 30 meV per atom above another structure of this formula, one from our own calculations in space group Imma. That structure has a formation energy of −0.642 eV per atom and 17.4 Å³ per atom, and is listed with 6 atoms in its primitive cell. On its own mesh of k-points, that structure's gap is zero in r²SCAN.", "Another structure of this formula, a measured one (COD 1522709) in space group Cmmm, lies 4 meV per atom below the crystal, which counts as a tie, and has nearly the same volume.", "The relaxed crystal is itself among the listed phases, one built by analogy with a form of HfGa₂.", "No lower state came from starting with parallel spins."]}, "run_times": {"relaxation_and_ground_state": ["The learned potential PET-MAD, first guess at the structure, which DFT may not use (12 atoms): 19 s on 4 vCPUs (AMD EPYC).", "r²SCAN single point, 5 runs (12 atoms): from 11 s (144 k-points, light settings) to 27 s (144 k-points, spin-polarised, light settings) on 4 vCPUs (Intel Xeon), summing to 91 s.", "r²SCAN relaxation (12 atoms, 243 k-points, 5 steps): 15 s on 16 vCPUs (Intel Xeon).", "r²SCAN single point with band energies (12 atoms, 200 k-points, bands at 106 k-points): 9 s on 16 vCPUs (Intel Xeon).", "Together these used 14 vCPU-minutes."]}}